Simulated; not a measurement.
{"formula": "ZnCr2SnO6", "space_group": "R3", "property": "dielectric response", "method": {"name": "r²SCAN+U (U = 1 eV on Cr) finite displacements for the vibrations and the Born charges, by forces and Berry phases, and HSE06 perturbation theory for the electronic permittivity, at 0 K, in its magnetic order", "program": "dft", "known_error": "In our tests of this method on magnetic insulators in which HSE06 gave a value, most of them with a U, the electronic permittivity was typically 5% from the measured one (12 crystals, whose mean errors reached 10%), and the static one typically 7% (15, many measured at room temperature, whose mean errors reached 21%)."}, "notes": ["Perturbation theory here doesn't take r²SCAN with spin, so the electronic permittivity is HSE06's, on the same structure.", "The indices and the reflectance, at normal incidence, hold well below the gap and above the vibrations, and the polarisability is by Clausius and Mossotti's relation. A single permittivity is a mean over directions, and the single index and the reflectance follow from the mean electronic permittivity. The principal indices are listed lowest first, and the birefringence is their spread.", "Tensors have x along a and y in the plane of a and b, and a Born tensor is that of the atom at its site's listed position, with a row for each direction of the field. An element's sites are numbered in the structure's order.", "The listed frequencies are harmonic, at Γ and transverse, with each degenerate set given once. Stability away from Γ wasn't calculated.", "The static permittivity is for a cell that keeps its shape, so it leaves out any part from a piezoelectric strain.", "The values leave out spin–orbit coupling.", "The remaining notes are on the crystal's structure and ground state.", "In our tests on oxides, the gap in r²SCAN with a U missed measured ones by 0.5 eV on average, and was about as often too wide as too narrow.", "r²SCAN+U can choose the wrong magnetic order, or give one to a crystal that really has none."], "structure": {"cell": {"a": 5.142, "c": 13.744}, "sites": [["Zn", "3a", 0, 0, 0], ["Cr", "3a", 0, 0, 0.2149], ["Cr", "3a", 0, 0, 0.7165], ["Sn", "3a", 0, 0, 0.5111], ["O", "9b", 0.0388, 0.6853, 0.7877], ["O", "9b", 0.047, 0.3574, 0.2858]], "relaxed_in": "r²SCAN+U (U = 1 eV on Cr)", "starting_structure": "a calculated one from the Alexandria database"}, "values": {"static_permittivity": 11.9, "electronic_permittivity": 4.6, "ionic_permittivity": 7.34, "refractive_index": 2.14, "principal_refractive_indices": [2.129, 2.153, 2.153], "birefringence": 0.024, "reflectance_below_the_gap": 0.133, "electronic_polarisability_Å3_per_formula_unit": 13.7, "static_permittivity_tensor": [[10.6, 0, 0], [0, 10.6, 0], [0, 0, 14.5]], "electronic_permittivity_tensor": [[4.64, 0, 0], [0, 4.64, 0], [0, 0, 4.53]], "born_charges_e": [{"site": "Zn", "mean": 2.41, "tensor": [[2.44, -0.11, 0], [0.11, 2.44, 0], [0, 0, 2.35]]}, {"site": "Cr1", "mean": 3.23, "tensor": [[3.31, 0.24, 0], [-0.24, 3.31, 0], [0, 0, 3.06]]}, {"site": "Cr2", "mean": 3.32, "tensor": [[3.13, -0.15, 0], [0.15, 3.13, 0], [0, 0, 3.71]]}, {"site": "Sn", "mean": 4.05, "tensor": [[4.1, -0.01, 0], [0.01, 4.1, 0], [0, 0, 3.95]]}, {"site": "O1", "mean": -2.19, "tensor": [[-2.33, 0.17, -0.46], [0.19, -2.06, 0.61], [-0.42, 0.84, -2.16]]}, {"site": "O2", "mean": -2.15, "tensor": [[-1.7, -0.05, 0.24], [-0.09, -2.56, -0.61], [0.35, -0.67, -2.19]]}], "infrared_active_frequencies_cm-1": [135, 191, 209, 250, 297, 351, 353, 383, 394, 433, 475, 492, 496, 537, 551, 605, 625, 660], "permittivity_that_each_adds": [0.69, 0.27, 0.64, 0.5, 0.04, 0.81, 0.23, 0.06, 0.23, 0.07, 0.79, 1.03, 1.68, 0.01, 0.13, 0.01, 0.13, 0.01], "other_optical_frequencies_cm-1": [], "highest_polar_longitudinal_frequency_cm-1": 714}, "ground_state": {"method": "r²SCAN+U", "program": "dft", "energy_above_hull_meV_per_atom": 104, "magnetic_order": "ferromagnetic"}, "notes_on_the_results": {"notes": ["Of the 7.34 that the ions add to the mean permittivity, 1.68 comes from the vibration at 496 cm⁻¹ (kinetic energy 83% O and 14% Cr), 1.03 from that at 492 cm⁻¹ (87% O and 12% Cr) and 0.81 from that at 351 cm⁻¹ (58% O and 41% Cr). The lowest vibration that adds 0.1 or more is at 135 cm⁻¹ (77% Zn and 11% Sn), and adds 0.69. The polar vibrations' mean frequency, weighted by what each adds and taken over inverse squares, is 278 cm⁻¹.", "The lowest optical vibration's kinetic energy is 77% Zn and 11% Sn, and the highest one's 100% O.", "For comparison, the crystal was relaxed again and calculated wholly in PBEsol, with a U of 2.8 eV on Cr. Its volume there is 0.3% smaller. Its gap on the k-mesh is then 2.19 eV. That gives a mean electronic permittivity of 5.74 and a static one of 13.0, with the lowest vibration at 133 cm⁻¹. That relaxation, and any run in PBEsol with phonons or Berry phases, count in this record's times, but not in its values."]}, "run_times": {"this_property": ["r²SCAN+U finite-difference Γ-point phonons with their ground state (10 atoms, 162 k-points, spin-polarised): 59 s on 16 vCPUs (AMD EPYC).", "r²SCAN+U single point with Berry-phase polarisation (10 atoms, 6×6×6 k-mesh, spin-polarised): 31 s on 4 vCPUs (Intel Xeon).", "r²SCAN+U single point with Berry-phase polarisation, 20 runs (10 atoms, 6×6×6 k-mesh, spin-polarised): 7 to 29 s each on 16 vCPUs, summing to 5.2 min.", "HSE06 single point (10 atoms, 50 k-points, spin-polarised): 29 s on 16 vCPUs (Intel Xeon).", "HSE06 DFPT permittivity and Born charges with their ground state (10 atoms, 50 k-points, further k-points of its own for the field's response, spin-polarised): 2.4 min on 16 vCPUs (Intel Xeon).", "PBEsol+U single point, 2 runs (10 atoms, spin-polarised): 11 s (98 k-points) and 37 s (7×7×7 k-mesh) on 4 vCPUs (Intel Xeon).", "PBEsol+U relaxation (10 atoms, 98 k-points, spin-polarised, 6 steps): 41 s on 4 vCPUs (Intel Xeon).", "PBEsol+U single point with band energies, 2 runs (10 atoms, 7×7×7 k-mesh, spin-polarised): 34 s (bands at 10 k-points) and 56 s (bands at 92 k-points) on 4 vCPUs (Intel Xeon).", "PBEsol+U DFPT Γ-point phonons, permittivity and Born charges with their ground state (10 atoms, 162 k-points, further k-points of its own for the field's response, spin-polarised): 51 s on 16 vCPUs (Intel Xeon).", "Together these used 2.9 vCPU-hours."]}}